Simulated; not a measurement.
{"formula": "TlScGeBr6", "space_group": "P312", "property": "orbital make-up of the electronic states", "method": {"name": "r²SCAN+rVV10, with Löwdin's projections of the states", "program": "our DFT code", "known_error": "In our tests on 61 crystals, our DFT code and VASP agreed within 0.05 eV on a centre and 1 point on a share nine times in ten, but another choice of orbitals often changes a share by 10 to 60% of itself, and typically moves a centre by 0.1 eV, or by 0.3 for an early metal's d and 0.7 for a metal's p."}, "notes": ["Our DFT code projects the states on free atoms' orbitals, made orthogonal by Löwdin's method, and our own script averages over energy, so counts and shares are approximate.", "A shell's centre is the mean energy of the middle 80% of its filled states, over all its element's atoms, and its marks are the means around their 10% and 90% points. Its count includes its share of the bonds, so a formally empty shell has one too.", "Energies are from the valence-band top, and states are counted down to −17 eV. A shell may have gaps between its marks, so its centre is a mean and needn't be a level. Weight in a distant band can pull a mark far out, and the centre too.", "The shares of the highest filled and the lowest empty state are means over any states that are degenerate with them. Those within 0.3 eV can differ, since a flatter band nearby can outweigh that state.", "The rest of the states lies in shells that aren't named, such as most elements' outer s, or in no orbital, as between the atoms. Most metals' empty p shells aren't projected on, so their neighbours' counts and shares take in part of that weight.", "The d shell of Sc is wide enough to take in part of the neighbours' states, so its weight in the filled states can be too high.", "These states are calculated without spin–orbit coupling, which would split Br 4p and Tl 6p.", "The remaining notes are on the crystal's structure and ground state.", "The gap of a halide in r²SCAN+rVV10 is typically 25 to 35% too narrow, by our tests."], "structure": {"cell": {"a": 7.064, "c": 6.893}, "sites": [["Tl", "1a", 0, 0, 0], ["Sc", "1d", "1/3", "2/3", 0.5], ["Ge", "1f", "2/3", "1/3", 0.5], ["Br", "6l", 0.0139, 0.3797, 0.2742]], "relaxed_in": "r²SCAN+rVV10", "starting_structure": "a calculated one from the Alexandria database"}, "values": {"filled_shells": {"Tl 6s": {"electrons_per_atom": 2.0, "centre_eV": -3.68, "lower_mark_eV": -5.0, "upper_mark_eV": -0.8}, "Tl 6p": {"electrons_per_atom": 0.8, "centre_eV": null, "lower_mark_eV": null, "upper_mark_eV": -1.6}, "Sc 3d": {"electrons_per_atom": 1.5, "centre_eV": null, "lower_mark_eV": null, "upper_mark_eV": -1.2}, "Ge 4s": {"electrons_per_atom": 2.0, "centre_eV": -6.01, "lower_mark_eV": -8.8, "upper_mark_eV": -0.2}, "Ge 4p": {"electrons_per_atom": 1.6, "centre_eV": null, "lower_mark_eV": null, "upper_mark_eV": -2.1}, "Br 4p": {"electrons_per_atom": 5.3, "centre_eV": -2.27, "lower_mark_eV": -3.8, "upper_mark_eV": -1.0}}, "shares_within_0.3_eV_of_the_valence_band_top_percent": {"Br 4p": 69, "Ge 4s": 22, "Sc 3d": 4, "Tl 6s": 3, "Tl 6p": 1, "the rest": 1}, "shares_within_0.3_eV_of_the_conduction_band_bottom_percent": {"Sc 3d": 84, "Br 4p": 7, "Ge 4p": 3, "Tl 6p": 3, "the rest": 2}, "shares_of_the_highest_filled_state_percent": {"Br 4p": 63, "Ge 4s": 17, "Tl 6s": 13, "Sc 3d": 6, "the rest": 1}, "shares_of_the_lowest_empty_state_percent": {"Sc 3d": 84, "Tl 6p": 7, "Ge 4p": 4, "Br 4p": 3, "the rest": 2}}, "ground_state": {"method": "r²SCAN+rVV10", "program": "our DFT code", "energy_above_hull_meV_per_atom": 35, "magnetic_order": "none"}, "notes_on_the_results": {"notes": ["Part of Tl 6p lies far down, among the s bands, which pull its lower mark down to −14.6 eV, and can pull its centre too, which comes out at −4.95 eV, so neither is given as a value.", "Part of Sc 3d lies far down, among the s bands, which pull its lower mark down to −9.5 eV, and can pull its centre too, which comes out at −2.72 eV, so neither is given as a value.", "Part of Ge 4p lies far down, among the s bands, which pull its lower mark down to −14.2 eV, and can pull its centre too, which comes out at −4.42 eV, so neither is given as a value."]}, "run_times": {"this_property": ["Our DFT code, r²SCAN+rVV10 single point with density of states (9 atoms, 4×4×4 k-mesh, 648-point k-mesh for the density of states): 24 s on 16 vCPUs (Intel Xeon)."]}}